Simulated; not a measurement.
{"formula": "CaLaGa3", "space_group": "Cmcm", "property": "Bader charges", "method": {"name": "r²SCAN, with Bader's analysis of the density", "program": "our DFT code", "known_error": "In our tests on over 100 crystals, our DFT code's and VASP's mean charges of an element differed by 0.01 e in the median, and by about 0.3 e at most, in perchlorates, where our DFT code's match a calculation with all the electrons."}, "notes": ["Sites are numbered by element in the order of the structure's list, and are given only where an element's atoms differ by 0.05 e or more.", "A Bader charge is not an oxidation state: in a salt it's usually smaller, and in an alloy it also counts how the atoms share the space.", "Our own script averages the atoms' charges, and gives any maximum of the density on a bond between two like atoms of a non-metal or metalloid to those atoms.", "Electrons between the atoms, as in an electride, count as an atom's unless the density has a maximum there."], "structure": {"cell": {"a": 4.449, "b": 26.17, "c": 4.28}, "sites": [["Ca", "4c", 0, 0.2043, 0.25], ["La", "4c", 0, 0.9283, 0.25], ["Ga", "4c", 0, 0.329, 0.25], ["Ga", "4c", 0, 0.524, 0.25], ["Ga", "4c", 0, 0.6191, 0.25]], "relaxed_in": "r²SCAN", "starting_structure": "a calculated one from the Alexandria database"}, "values": {"mean_charges_e": {"Ca": 1.36, "La": 1.47, "Ga": -0.94}, "charges_of_unlike_sites_e": {"Ga1": -1.25, "Ga2": -0.75, "Ga3": -0.83}, "mean_basin_volumes_Å3": {"Ca": 16.2, "La": 24.2, "Ga": 28.0}}, "ground_state": {"method": "r²SCAN", "program": "our DFT code", "energy_above_hull_meV_per_atom": 0, "magnetic_order": "none"}, "run_times": {"this_property": ["Our DFT code, r²SCAN single point with Bader charges (10 atoms, 336 k-points): 35 s on 4 vCPUs (AMD EPYC)."]}}